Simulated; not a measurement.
{"formula": "TiPt3Zn2", "space_group": "P4/mmm", "property": "orbital make-up of the electronic states", "method": {"name": "r²SCAN, with Löwdin's projections of the states", "program": "our DFT code", "known_error": "In our tests on 61 crystals, our DFT code and VASP agreed within 0.05 eV on a centre and 1 point on a share nine times in ten, but another choice of orbitals often changes a share by 10 to 60% of itself, and typically moves a centre by 0.1 eV, or by 0.3 for an early metal's d and 0.7 for a metal's p."}, "notes": ["Our DFT code projects the states on free atoms' orbitals, made orthogonal by Löwdin's method, and our own script averages over energy, so counts and shares are approximate.", "A shell's centre is the mean energy of the middle 80% of its filled states, over all its element's atoms, and its marks are the means around their 10% and 90% points. Its count includes its share of the bonds, so a formally empty shell has one too.", "In our tests against measurement (in arXiv:1505.05245 and arXiv:2007.11150), r²SCAN put the d states of Zn and Cd 1.6 to 3.2 eV too high.", "Energies are from the Fermi level, and states are counted down to −12 eV, or −17 for Ti 3d and Zn 3d. A shell may have gaps between its marks, so its centre is a mean and needn't be a level. Weight in a distant band can pull a mark far out, and the centre too.", "Densities of states are of both spins, and are converged to about 5%, except beside narrow peaks and in dips. Those at the Fermi level are averaged over about 0.1 eV, so beside a steep edge they take in its tail.", "The rest of the states lies in shells that aren't named, such as most elements' outer s, or in no orbital, as between the atoms. Most metals' empty p shells aren't projected on, so their neighbours' counts and shares take in part of that weight.", "These states are calculated without spin–orbit coupling, which would split Pt 5d.", "The remaining notes are on the crystal's structure and ground state.", "r²SCAN can give a metal moments that are too large, or that the real one lacks, and can choose the wrong order."], "caution": "The crystal's structure or ground state is in some doubt; see the notes after the results.", "values": {"filled_shells": {"Ti 3d": {"electrons_per_atom": 2.8, "centre_eV": -2.48, "lower_mark_eV": -5.3, "upper_mark_eV": -0.3}, "Pt 5d": {"electrons_per_atom": 9.2, "centre_eV": -3.84, "lower_mark_eV": -6.2, "upper_mark_eV": -2.0}, "Zn 3d": {"electrons_per_atom": 10.0, "centre_eV": -7.59, "lower_mark_eV": -8.0, "upper_mark_eV": -6.4}}, "states_at_the_fermi_level_per_eV_per_atom": 0.36, "mean_states_per_eV_per_atom_in_ranges_from_the_fermi_level": {"−1.5 to 0 eV": 0.38, "−0.3 to 0 eV": 0.34, "0 to 0.3 eV": 0.39, "0 to 1.5 eV": 0.55}, "shares_at_the_fermi_level_percent": {"Ti 3d": 44, "Pt 5d": 32, "Zn 3d": 1, "the rest": 24}, "states_at_the_fermi_level_per_eV_per_atom_of_its_element": {"Ti 3d": 0.94, "Pt 5d": 0.23, "Zn 3d": 0.007}}, "structure": {"cell": {"a": 2.861, "c": 10.678}, "sites": [["Ti", "1a", 0, 0, 0], ["Pt", "1d", 0.5, 0.5, 0.5], ["Pt", "2h", 0.5, 0.5, 0.1733], ["Zn", "2g", 0, 0, 0.3398]], "relaxed_in": "r²SCAN", "starting_structure": "a calculated one from the Alexandria database"}, "ground_state": {"method": "r²SCAN", "program": "our DFT code", "energy_above_hull_meV_per_atom": 38, "magnetic_order": "antiferromagnetic", "kind_of_order_is_decided_in_this_method": false}, "notes_on_the_results": {"notes": ["Within 1.5 eV of the Fermi level the density of states, per eV and atom and averaged over about 0.1 eV, is highest (0.70) at +0.95 eV. Within 1.5 eV of the Fermi level it is lowest (0.33) at −0.05 eV.", "The remaining notes are on the crystal's structure and ground state.", "The magnetic order is undecided, since the lowest states are too close to rank with confidence."]}, "run_times": {"this_property": ["Our DFT code, r²SCAN single point with density of states (12 atoms, 432 k-points, 1,587-point k-mesh for the density of states, spin-polarised): 30 s on 16 vCPUs (AMD EPYC)."]}}